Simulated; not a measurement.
{"formula": "Ca2SnO4", "space_group": "Pbam", "property": "point defect", "of": {"defect": "interstitial Sn"}, "method": {"name": "HSE06 supercell at one k-point, with the atoms relaxed from where r²SCAN left them after a search in PBEsol, and corrected for its size, with r²SCAN's changes of energy in a larger supercell of 224 atoms", "program": "VASP 6.6.1, with our DFT code for the band gap and the permittivities, and pydefect 0.10.1 for the correction", "known_error": "This sort of defect wasn't checked systematically, but donors' levels deeper than 0.1 eV were 0.3 eV from measured ones on average, and anion vacancies' 0.5 eV; those tests had no larger supercell and no relaxation in the hybrid."}, "notes": ["Charges from +4 to −2 were calculated, in a supercell of 84 atoms whose images lie 11.3 Å apart. There, at one mean-value k-point, away from Γ, VASP relaxed 41 defect structures with PBEsol, and then, with r²SCAN, the best at each charge that the defect held. A relaxation stops, often at its first step in the second functional, once it is predicted to gain under 4 meV more in the first or 8 meV in the second, and that gain is counted. One that runs out of steps may have up to 50 meV left. The size correction (after Kumagai and Oba) uses a static permittivity of 10.6 to 12.8 by axis.", "The remaining notes are on the crystal's structure and ground state.", "The gap in r²SCAN is typically 20 to 30% too narrow, by our tests."], "caution": "Some of these results are doubtful; see the notes after them.", "structure": {"cell": {"a": 5.743, "b": 9.717, "c": 3.266}, "sites": [["Ca", "4g", 0.0702, 0.3184, 0], ["Sn", "2b", 0, 0, 0.5], ["O", "4g", 0.2274, 0.0483, 0], ["O", "4h", 0.1357, 0.8073, 0.5]], "relaxed_in": "r²SCAN", "starting_structure": "a measured one from the Crystallography Open Database"}, "values": {"host_band_gap_eV": 4.54, "stable_charges": [4, 3, 2, 1, 0, -2], "further_charges_may_be_stable": true, "transition_levels": [{"charges": "+4/+3", "above_valence_band_eV": 2.63, "below_conduction_band_eV": 1.9}, {"charges": "+3/+2", "above_valence_band_eV": 2.64, "below_conduction_band_eV": 1.89}, {"charges": "+2/+1", "above_valence_band_eV": 3.35, "below_conduction_band_eV": 1.18}, {"charges": "+1/0", "above_valence_band_eV": 3.48, "below_conduction_band_eV": 1.05}, {"charges": "0/-2", "above_valence_band_eV": 3.89, "below_conduction_band_eV": 0.64}], "capture_of_a_carrier": {"charge_before": 3, "captures": "hole", "zero_phonon_line_eV": 2.63, "relaxation_energy_eV": 1.71, "mean_phonon_energy_meV": 51, "huang_rhys_factor": 33.4, "classical_barrier_to_nonradiative_capture_eV": 0.12, "emission_peak_if_radiative_eV": 0.92, "emission_width_at_300_K_eV": 0.8}}, "ground_state": {"method": "r²SCAN", "program": "our DFT code", "energy_above_hull_meV_per_atom": 0, "magnetic_order": "none"}, "notes_on_the_results": {"notes": ["VASP then relaxed the perfect cell and seven of the defect's structures in HSE06, on the same lattice. The perfect cell's atoms moved by up to 0.01 Å, which gained 0.03 eV, and the defect's structures were given the same moves beforehand. The valence-band top is the perfect cell's highest level, moved by r²SCAN's step from its k-point to the true top. The gap of 4.54 eV is HSE06's by our DFT code on r²SCAN's structure, plus the 0.04 eV by which relaxing widened it at the cell's k-point. These values leave out spin–orbit coupling, which hardly changes the ground state's gap.", "With r²SCAN, VASP also relaxed the states that are stable or nearly so in a larger supercell, of 224 atoms whose images lie 15.0 Å apart, and corrected them likewise. That changed their energies by +0.04 eV at +4, −0.05 eV at +3, −0.13 eV at +2, −0.08 eV at +1, −0.02 eV at 0, −0.08 eV at −1 and −0.23 eV at −2. HSE06 wasn't run in that cell, and its energies at those charges are given the same changes. A still larger cell might move a level by up to as much again, either way.", "As the Fermi level rises through the gap, the defect's charge goes from +4 to +3, then +2, then +1, then 0, then −2. (+4/+3) lies 2.63 eV above the valence-band top and 1.90 eV below the conduction-band bottom. (+3/+2) lies 2.64 eV above the valence-band top and 1.89 eV below the conduction-band bottom. (+2/+1) lies 3.35 eV above the valence-band top and 1.18 eV below the conduction-band bottom. (+1/0) lies 3.48 eV above the valence-band top and 1.05 eV below the conduction-band bottom. (0/−2) lies 3.89 eV above the valence-band top and 0.64 eV below the conduction-band bottom. It takes more than one electron at once, but there the charge −1 lies 0.03 eV higher, so near that a negative U isn't shown.", "Counting from the valence-band top, the study from r²SCAN's energies, in HSE06's gap of 4.50 eV on r²SCAN's structure, has (+4/+3) at 2.51 eV; (+3/+2) at 2.69 eV; (+2/+1) at 3.22 eV; (+1/0) at 3.36 eV; (0/−1) at 3.86 eV; (−1/−2) at 3.89 eV.", "At a charge of +2, it has 3 O at 2.08 to 2.37 Å. At a charge of +1, with one unpaired electron and 39% of the atoms' spin on two Sn, it has 4 O at 2.06 to 2.28 Å, and one Sn atom has moved 1.3 Å away from it. At a charge of +3, with one unpaired electron and 43% of the atoms' spin on one Sn, it has 5 O at 2.09 to 2.25 Å, and one Ca atom has moved 2.3 Å away from it. At a charge of 0, it has 4 O at 2.10 to 2.36 Å, and one Sn atom has moved 1.3 Å away from it. At a charge of +4, it has 6 O at 2.04 to 2.18 Å, and one Ca atom has moved 2.6 Å away from it.", "The defect's own relaxation in HSE06 gained 0.04 eV at +4, 0.03 eV at +3, 0.03 eV at +2, 0.05 eV at +1, 0.03 eV at 0, 0.02 eV at −1 and 0.02 eV at −2.", "At a charge of +3 the defect can capture a hole from the valence-band top, which frees 2.63 eV. The atoms then move, by 4.9 amu^½ Å in mass-weighted distance, and give 1.71 eV to phonons, so the emission peaks at 0.92 eV. Of that relaxation, 0.54 eV is the correction for the cell's size, mostly for the ions' polarisation beyond it. The motion and its forces are only those within the cell. By the forces that set off that motion, the phonons' mean energy is 51 meV, and so the Huang–Rhys factor is 33. That makes the band 0.70 eV wide at half its height in the cold, and 0.80 eV at 300 K. The two states' parabolas cross 0.12 eV up, which is the classical barrier to capture without light. Any error in HSE06's gap passes into these energies. Stiff modes rule the phonons' mean energy, so the Huang–Rhys factor is a lower bound. In our one test, HSE06 put the emission of C in GaN 0.6 eV too low.", "Each charge's spin was chosen in PBEsol, at a k-point that splits degenerate levels, so a higher one may be the true one. Only its likeliest places were calculated, so a lower one may have been missed. At a charge of +3 and +4 it has pushed one Ca so far that it may have taken that atom's site, and left that atom as the interstitial. The two may then cost less apart. Only the nearest neighbours are listed, so longer bonds may be left out.", "The charges +3 and +1 are stable by 0.06 eV at most, which is within this method's error, so they may not all be stable. HSE06 often makes so wide a gap too narrow, by a few tenths of an eV or, in the widest, by over 2 eV, so levels may lie further from one edge or both than is given, and one just inside the true gap may be missed."]}, "run_times": {"this_property": ["Our DFT code, r²SCAN single point (14 atoms, 60 k-points): 6 s on 4 vCPUs (Intel Xeon 6975P-C).", "Our DFT code, HSE06 single point with band energies (14 atoms, 30 k-points, bands at 7 k-points): 50 s on 16 vCPUs (AMD EPYC).", "Our DFT code, r²SCAN single point with band energies (14 atoms, 135 k-points, bands at 4 k-points): 12 s on 4 vCPUs (AMD EPYC).", "Our DFT code, r²SCAN DFPT Γ-point phonons, permittivity and Born charges with their ground state (14 atoms, 60 k-points, further k-points of its own for the field's response): 73 s on 4 vCPUs (Intel Xeon).", "pydefect, finite-size charge corrections, 52 runs: 2 to 3 s each on 4 vCPUs, summing to 1.9 min.", "Its runs, timed or not, include those on the perfect crystal, and the semilocal search for the defect's structures."]}}